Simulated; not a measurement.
{"property": "core-level binding energies and their shifts (XPS)", "surface": "α-cristobalite SiO₂(101) with 4.9 Cl per nm²", "species": "AlMe2Cl (chlorodimethylaluminium), after a reaction on the surface. It is split into CH3AlCl2 (with Cl from the slab, bonded to the surface's Cl) and CH3 (bonded to the surface's Si). Within the adsorbate 1 Al–C bond opened. Within the slab 1 Si–Cl bond opened.", "structure_from": "r²SCAN+rVV10 in our DFT code relaxed it, after a search with a learned potential. That search was for the whole adsorbate and met this product on the way, so other products may lie lower, and the barrier to it wasn't calculated. In that functional it lies at -1.35 eV from the clean slab and the free adsorbate.", "series": ["Core levels of the products of the adsorption of the methylaluminium chlorides on α-cristobalite SiO₂(101) with 4.9 Cl per nm², changing the number of Cl", "Core levels of the products of the adsorption of compounds of Al on α-cristobalite SiO₂(101) with 4.9 Cl per nm², changing the ligands", "Core levels of the products of the adsorption of AlMe2Cl on α-cristobalite SiO₂(101), changing how the surface is ended"], "slab": "The slab was cut from the bulk crystal, with two sheets of tetrahedra. Its lowest layers are held at the bulk's places, and their cut bonds are capped with H. Its top was annealed with the learned potential PET-MAD-S 1.6, and r²SCAN+rVV10 then chose among several forms. Here its cell has 56 O, 32 Si, 14 H, 9 Cl, Al and 2 C in all, on 1.63 nm², which makes 0.61 of the added species per nm².", "definition": "A binding energy is the energy that takes one electron out of that atom's core shell, with the other electrons relaxed and the nuclei held, as in the main line of an X-ray photoelectron spectrum (XPS). It counts from the clean face's vacuum level, with the substrate's own lines held where they are on the clean face, as spectra are aligned in practice. A measured spectrum counts from the sample's Fermi level, and so lies several eV lower, so it's the distances between the lines here, the substrate's included, that compare with one. A shift is this line less the other, so that a positive one is a higher binding energy. Its initial-state part is the change in the depth of the shell's Kohn–Sham level without a hole, and its final-state part is the rest, which is negative where the hole is better screened. Satellites, multiplets and vibrations are left out.", "method": "Plane-wave PAW DFT in VASP 6.6.1, in r²SCAN, HSE06 and PBEsol, all on that one structure, with a cutoff of 450 eV, real-space projectors, Gaussian smearing of 0.05 eV, the Γ point, and the Coulomb kernel cut off across the vacuum. The PAW files are O, Si_GW, H, Cl_GW, Al_GW and C. Each energy is the difference of two self-consistent total energies, with and without the hole (ΔSCF). The hole is spherical and has no spin, and the rest of the core is frozen. The runs have no spin. The electron leaves the slab. Our own classical correction turns the thin slab, with a hole in every cell, into a thick solid with one hole. It treats the hole as a charge in a layered dielectric (after Komsa and Pasquarello, Phys. Rev. Lett. 110, 095505, 2013), whose permittivity is the slab's own answer to a field in r²SCAN. With a hole the bands' fillings are held, with few or no empty bands, so VASP's warnings of too few bands and of their order are expected. The energy is minimised until a step gains under 3 meV, or for at most 16 steps (twice, if those still gain over 30), in PBEsol from the ground state's orbitals, and then in each other functional from the last one's. That aims at the state which grows out of the ground state, though where the hole pulls an empty level down, electrons can drift into it. Charges are Bader's, from critic2, and count the hole's own. They're only a rough guide to a shift, since a hole makes its atom's basin swell, and the border between two atoms of one element moves easily. So a species' gain of Bader electrons overstates what the hole draws from the slab, most of all where its atom is bonded to the surface. A bond here is a distance within about 0.4 Å of the sum of two covalent radii. For H that is 0.3 Å, so a line's fragment may be named without an H that bridges to the surface.", "scale": "The calculation gives only differences, so each functional is made to match one measured line of each element, which no shift depends on: Al 2p3/2 at 72.7 eV from the Fermi level in aluminium (as given by Preobrajenski et al., 2021), with HSE06 made to match r²SCAN on AlCl3 gas instead; C 1s at 290.84 eV in CH4 gas (as given by Wang and Chong, 2025); Cl 2p3/2 at 207.39 eV in HCl gas (as given by Beach, 1985); Si 2p3/2 at 107.1 eV in SiH4 gas (our estimate from the 107.3 eV that Ozaki et al., 2016 give for Si 2p, which we take for the doublet's centre); O 1s at 539.9 eV in H2O gas (as given by Ozaki et al., 2016). ", "known_errors": "Our lab check was on OH, water and small molecules on oxides, half of them on TiO₂. r²SCAN missed 14 measured shifts between two lines of one element in one sample by 0.30 eV on average, or 11% of their mean size (HSE06 by 0.31 eV and PBEsol by 0.29 eV), and by 1.1 at most, and had the right sign in 14 of the 14 of 0.2 eV or more. It missed 4 distances between lines of unlike elements by 0.34 eV on average, or 0.16% (HSE06 by 0.26 eV and PBEsol by 0.53 eV), and by 0.5 at most. That met our own marks. It had no case like this one, with such a species on this sort of substrate, so these values' errors may be larger. The scale of Al is set in a metallic crystal, and carries over to other materials less well. On such scales r²SCAN's binding energies of gases were off from measurements by -0.1 to +0.1 eV for Sn, -1.2 to -0.3 eV for Ti, -1.1 to -0.3 eV for Cr, +0.3 to +0.4 eV for Fe and +0.2 to +0.9 eV for Co (at most 0.3%), and no other element was tested. A distance between such a line and another element's has that error too, and shifts between like compounds should be surer. On the molecules by which we chose the PAW files, r²SCAN's shifts differed on average from those of all-electron PySCF, whose whole core relaxes, by 0.15 eV for Al (6%; 6 molecules; 0.09 eV in the final-state part alone), 0.05 eV for C (1%; 10 molecules; 0.03 eV in the final-state part alone), 0.09 eV for Cl (3%; 7 molecules; 0.03 eV in the final-state part alone), 0.18 eV for Si (7%; 6 molecules; 0.11 eV in the final-state part alone) and 0.03 eV for O (2%; 8 molecules; 0.05 eV in the final-state part alone). In tests on a few insulators and semiconductors, a line moved by 0.03 eV on average and 0.16 at most with the holes twice as far apart, at the same coverage (21 holes, in PBEsol); by 0.03 eV on average and 0.10 at most with a thicker slab (9 holes, in PBEsol); by 0.01 eV on average and 0.08 at most with a finer k-mesh (15 holes, in PBEsol); by 0.03 eV on average and 0.13 at most with a cutoff of 600 eV and exact projectors (9 holes, in r²SCAN). Between our thin slabs of one compound, the distance of the substrate's own lines from each other varies by up to about 0.4 eV (0.7 in SrTiO₃). No shift of a surface species from a free molecule was checked against measurements, and such a one also has the error of the face's vacuum level. The lines are for this coverage, and include the field of the species in the other cells. In three PBEsol tests outside metals, a quarter of the coverage moved a line by 0.14 to 0.37 eV, or 14 to 27% of the species' change to the vacuum level. A line also depends on its structure: bonds 0.02 Å shorter moved one molecule's Hf 4f by 0.22 eV.", "substrate": {"about": "Its own lines are of a hole on one atom near the clean slab's middle, which is only 5 Å under its outermost atoms, moved by their initial-state shifts to the mean of that element's atoms there.", "binding_energy_eV": {"Si 2p3/2": {"r²SCAN": 109.04, "HSE06": 109.07, "PBEsol": 108.77}, "O 1s": {"r²SCAN": 538.46, "HSE06": 538.41, "PBEsol": 538.41}}, "electronic_permittivity_in_the_slab's_middle_in_r²SCAN": 2.2, "change_of_the_vacuum_level_from_the_clean_face's_in_r²SCAN_eV": 0.28}, "lines": [{"line": "Al 2p3/2", "atom": "Al1", "which_is": "Al in CH3AlCl, bonded to C and Cl, and to 2 Cl of the surface", "atoms_like_it_with_itself": 1, "bond_lengths_ang": {"C": [1.93], "Cl": [2.1], "surface Cl": [2.12, 2.56]}, "height_over_the_clean_face's_outermost_heavy_atom_ang": 1.6, "binding_energy_eV": {"r²SCAN": 80.25, "HSE06": 80.23, "PBEsol": 80.02}, "shifts": [{"from": "free AlMe2Cl's Al bonded to 2 C and Cl", "eV": {"r²SCAN": -0.2, "HSE06": -0.2, "PBEsol": -0.35}, "initial-state_part_in_r²SCAN_eV": 0.71, "final-state_part_in_r²SCAN_eV": -0.91}], "in_r²SCAN": {"bader_charge_without_and_with_the_hole_e": [2.32, 2.4], "species'_gain_of_bader_electrons_with_the_hole": 0.38, "correction_for_the_hole's_images_already_included_eV": 2.25}}, {"line": "C 1s", "atom": "C2", "which_is": "C in CH3, bonded to 3 H, and to Si of the surface", "atoms_like_it_with_itself": 1, "bond_lengths_ang": {"H": [1.09, 1.09, 1.09], "surface Si": [1.83]}, "height_over_the_clean_face's_outermost_heavy_atom_ang": -0.6, "binding_energy_eV": {"r²SCAN": 289.69, "HSE06": 289.73, "PBEsol": 289.69}, "shifts": [{"from": "free AlMe2Cl's C bonded to 3 H and Al", "eV": {"r²SCAN": -0.21, "HSE06": -0.22, "PBEsol": -0.31}, "initial-state_part_in_r²SCAN_eV": 0.58, "final-state_part_in_r²SCAN_eV": -0.79}], "in_r²SCAN": {"bader_charge_without_and_with_the_hole_e": [-0.79, -1.45], "species'_gain_of_bader_electrons_with_the_hole": 0.22, "correction_for_the_hole's_images_already_included_eV": 2.03}}, {"line": "Cl 2p3/2", "atom": "Cl3", "which_is": "Cl in CH3AlCl, bonded to Al", "atoms_like_it_with_itself": 1, "bond_lengths_ang": {"Al": [2.1]}, "height_over_the_clean_face's_outermost_heavy_atom_ang": 3.2, "binding_energy_eV": {"r²SCAN": 204.68, "HSE06": 204.67, "PBEsol": 204.66}, "shifts": [{"from": "free AlMe2Cl's Cl bonded to Al", "eV": {"r²SCAN": -0.67, "HSE06": -0.65, "PBEsol": -0.7}, "initial-state_part_in_r²SCAN_eV": 0.0, "final-state_part_in_r²SCAN_eV": -0.67}], "in_r²SCAN": {"bader_charge_without_and_with_the_hole_e": [-0.81, 0.03], "species'_gain_of_bader_electrons_with_the_hole": 0.12, "correction_for_the_hole's_images_already_included_eV": 2.37}}, {"line": "C 1s", "atom": "C4", "which_is": "C in CH3AlCl, bonded to 3 H and Al", "atoms_like_it_with_itself": 1, "bond_lengths_ang": {"H": [1.09, 1.09, 1.09], "Al": [1.93]}, "height_over_the_clean_face's_outermost_heavy_atom_ang": 1.6, "binding_energy_eV": {"r²SCAN": 289.11, "HSE06": 289.15, "PBEsol": 289.16}, "shifts": [{"from": "free AlMe2Cl's C bonded to 3 H and Al", "eV": {"r²SCAN": -0.8, "HSE06": -0.79, "PBEsol": -0.84}, "initial-state_part_in_r²SCAN_eV": -0.03, "final-state_part_in_r²SCAN_eV": -0.77}], "in_r²SCAN": {"bader_charge_without_and_with_the_hole_e": [-0.72, -1.4], "species'_gain_of_bader_electrons_with_the_hole": 0.12, "correction_for_the_hole's_images_already_included_eV": 2.25}}, {"line": "Si 2p3/2", "atom": "Si5", "which_is": "surface Si bonded to 3 O, and to C of the species", "atoms_like_it_with_itself": 1, "bond_lengths_ang": {"O": [1.63, 1.63, 1.64], "species C": [1.83]}, "height_over_the_clean_face's_outermost_heavy_atom_ang": -2.3, "binding_energy_eV": {"r²SCAN": 108.2, "HSE06": 108.23, "PBEsol": 108.0}, "shifts": [{"from": "the substrate's own line", "eV": {"r²SCAN": -0.84, "HSE06": -0.83, "PBEsol": -0.78}, "initial-state_part_in_r²SCAN_eV": -0.77, "final-state_part_in_r²SCAN_eV": -0.07}], "in_r²SCAN": {"bader_charge_without_and_with_the_hole_e": [3.12, 3.0], "correction_for_the_hole's_images_already_included_eV": 1.96}}, {"line": "Cl 2p3/2", "atom": "Cl6", "which_is": "surface Cl bonded to Al of the species", "atoms_like_it_with_itself": 1, "bond_lengths_ang": {"species Al": [2.12]}, "height_over_the_clean_face's_outermost_heavy_atom_ang": 0.6, "binding_energy_eV": {"r²SCAN": 204.61, "HSE06": 204.58, "PBEsol": 204.57}, "in_r²SCAN": {"bader_charge_without_and_with_the_hole_e": [-0.81, 0.0], "correction_for_the_hole's_images_already_included_eV": 2.18}}, {"line": "Cl 2p3/2", "atom": "Cl7", "which_is": "surface Cl bonded to Si, and to Al of the species", "atoms_like_it_with_itself": 1, "bond_lengths_ang": {"Si": [2.07], "species Al": [2.56]}, "height_over_the_clean_face's_outermost_heavy_atom_ang": 0.0, "binding_energy_eV": {"r²SCAN": 206.56, "HSE06": 206.56, "PBEsol": 206.45}, "in_r²SCAN": {"bader_charge_without_and_with_the_hole_e": [-0.78, -0.03], "correction_for_the_hole's_images_already_included_eV": 2.08}}], "agreement_of_the_functionals": {"shifts_whose_sign_they_agree_on": 5, "shifts_whose_sign_they_disagree_on": 0, "their_mean_span": "0.08 eV, or 15% of the shifts' mean size"}, "clean_face's_top_atoms'_binding_energies_in_r²SCAN_eV": ["Cl bonded to Si, 0.0 Å deep: 205.94", "Si bonded to 3 O and Cl, 1.9 Å deep: 109.19", "Si bonded to 4 O, 2.9 Å deep: 109.10", "Cl bonded to Si, 0.4 Å deep: 205.95", "Si bonded to 3 O and Cl, 2.4 Å deep: 109.21"], "structure": {"about": "In Å, with z along the outward normal. The atoms with lines are numbered, and the rest of the species and the slab's nearest atoms follow.", "cell_ang": [[12.857, 0.0, 0.0], [-2.052, 12.692, 0.0], [0.0, 0.0, 22.0]], "atoms": ["Al1 0.00 0.00 0.00", "C2 3.79 1.92 -2.20", "Cl3 -0.64 -1.27 1.55", "C4 -0.43 1.88 -0.02", "Si5 3.80 1.28 -3.92", "Cl6 1.75 -0.66 -1.00", "Cl7 -1.77 -0.87 -1.64", "H 3.75 1.11 -1.48", "H 2.92 2.56 -2.04", "H 4.69 2.51 -1.99", "H -0.32 2.30 -1.02", "H 0.23 2.44 0.65", "H -1.46 2.06 0.31", "O 4.40 2.38 -4.96", "O 4.70 -0.07 -4.08", "O 2.30 0.88 -4.45", "Si -1.45 -0.13 -3.55", "Cl 7.45 2.33 -1.61", "O -0.16 0.81 -3.47", "O 0.97 3.11 -4.11", "O 6.38 3.88 -3.93", "O -2.76 0.70 -3.94", "Cl -0.01 5.05 -2.08", "O -1.29 -1.37 -4.55", "Si 0.85 1.55 -4.52", "Si 4.53 -1.61 -4.51", "Si 5.14 3.81 -4.98", "Cl 3.68 5.51 -1.61", "Si 7.67 3.03 -3.49", "O 3.58 -2.39 -3.47", "Cl 2.03 -4.12 -1.64", "O 0.98 -2.48 -3.92", "O 4.10 4.97 -4.54"]}, "run_times": ["the ground state of a slab in VASP, in PBEsol and then r²SCAN and then HSE06, with its answer to a field (114 atoms): 1,988 s on 16 vCPUs (AMD EPYC).", "a core hole of a slab in VASP, in PBEsol and then r²SCAN and then HSE06, 7 runs (114 atoms): 558 to 1,267 s each on 16 vCPUs (AMD EPYC, Intel Xeon)."]}